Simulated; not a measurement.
{"formula": "Sn", "space_group": "Fd-3m", "property": "the elastic constants, and the bulk, shear and Young's moduli", "method": {"name": "small strains, starting from the crystal as relaxed in revPBE+D3", "program": "our DFT code", "run_in": "revPBE+D3", "as_run": ["Our DFT code strained the relaxed crystal, in revPBE+D3."], "in_general": "The cell is strained slightly along each independent direction, its atoms are relaxed, and the elastic constants are read from the stresses, in the ground state's own method and magnetic order. The moduli are Hill's means for a dense polycrystal at 0 K. They say how a perfect crystal gives at first, and nothing of when it yields or breaks. Our DFT code, VASP or ABINIT gives the forces and stresses, and our own scripts fit the constants to them. Outside our DFT code they also relax the atoms, and they correct VASP's stress for its cutoff."}, "notes": ["Our DFT code strained the relaxed crystal, in revPBE+D3."], "values": {"bulk_modulus_in_GPa": 40, "shear_modulus_in_GPa": 22, "Young's_modulus_in_GPa": 55}, "structure": {"origin_choice": 2, "cell": {"a": 6.553}, "sites": [["Sn", "8a", 0.125, 0.125, 0.125]], "relaxed_in": "revPBE+D3", "starting_structure": "a measured one from the Crystallography Open Database"}, "notes_on_the_results": {"notes": ["Elastic constants in GPa (atoms relaxed under strains of about 2%): C₁₁ = 59.5, C₁₂ = 30.0, C₄₄ = 28.4.", "A polycrystal, by Hill's mean: bulk modulus 39.8 GPa, shear modulus 21.8 GPa, Young's modulus 55.4 GPa, Poisson's ratio 0.27."]}, "run_times": {"this_calculation": ["Our DFT code, revPBE+D3 relaxation in a fixed cell for the elastic constants, 2 runs (2 atoms, 18×18×18 k-mesh): 10 s (3 steps) and 40 s (4 steps) on 16 vCPUs (Intel Xeon)."]}}